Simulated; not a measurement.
{"material": "amorphous Ta₂O₅", "defect": "interstitial Ni", "method": "These results are calculated by density functional theory, in the hybrid HSE06 unless a key names another functional. The film is modelled by 6 periodic cells, with no surface, which were chosen from 8 for a low energy and a wide gap. First the learned potential PET-MAD-S 1.6 quenched them from the melt at about 70 K/ps, with springs to keep hot anions from pairing. r²SCAN then aged each by keeping whichever of over 100 local disturbances lowered it, and r²SCAN+rVV10 relaxed it to zero stress. Plain r²SCAN then relaxed its atoms once more. Each site is a random hollow of a cell. The film only relaxes about the defect, and isn't melted or annealed with it, so an impurity that was there during growth may be bonded otherwise. The search can move the defect by a bond or more, and to another place at each charge. Our plane-wave PAW DFT code relaxed each charge at fixed volume and spin, first in r²SCAN (500 eV) from distorted starts and from the neighbouring charges' structures, and then in HSE06 (450 eV) from the best of those, and at some sites also from the bond that two holes make in the cell with nothing added, at Γ. Spin–orbit coupling and zero-point motion are left out. Charged cells have Kumagai and Oba's correction, and vertical levels that of Gake et al., both in our own code, with the film's dielectric constants from perturbation theory in r²SCAN, at Γ in one to three of its cells. A carrier that is trapped away from the defect gets a point charge of its own, even in a neutral cell. Where such a neutral has one pair and no spin, the defect's point charge is shifted by the dipole of the ions' moves. With a distant carrier the correction is rough, and can be off by more than the error stated below.", "known_error": "In our tests, mostly on vacancies, H and main-group guests in oxides and nitrides, a site's thermodynamic level in HSE06 moved by 0.05 eV in VASP at the same structures (root mean square), by 0.2 in a cell four times as large, and by 0.2 with 60% more starts, which moved a mean of six sites by 0.1. Most hardly moved, and a few by 1 eV or more. Those starts moved HSE06's vertical levels by 0.4 eV, and formation energies in both HSE06 and r²SCAN by 0.2, apart from two sites in Si₃N₄. Where we compared them, HSE06's gaps of such cells lay from about 1.5 eV under measured ones (SiO₂ and AlN) to about 1 over (Nb₂O₅), so whether a level near an edge is in a real film's gap isn't settled.", "check_against_measurements": "In HSE06, eleven vertical levels in amorphous oxides were 0.9 eV from measured absorption, photoemission and detrapping energies (root mean square), which misses our bar of 0.6, though an absorption also has the attraction that these leave out. The error in a change was 1.2 eV, against 2.1 for predicting none. HSE06's thermodynamic levels in two silicate glasses failed against redox potentials in melts: under 80% of pairs were in order, and changes were worse than predicting none. A melt compensates each charge and these cells don't, and the errors follow the defect's charge, by about 1 eV for each unit.", "definitions": "A level is the Fermi level at which two relaxed charges are equal in energy, whatever barrier lies between them. A vertical level keeps the atoms of its first charge, and has no attraction between electron and hole. Each method's edges are its own highest filled and lowest empty levels of the same cell with nothing added. They can be tail states, and they and the film's own traps can lie on the miscoordinated atoms that a fast quench leaves. U is the level at which a charge gains an electron less that at which it loses one. It is given only at sites where every carrier is on or beside the defect, and the spin on the Ni changes in both steps with no bond between anions made or broken, so its mean needn't be the difference of the mean levels. A carrier counts as spread if under about half of it lies in a sphere of 15 atoms' volume. So small a cell can't hold a shallow, hydrogen-like state. A state with no unpaired electron is spin-restricted. Each method has its own state of each charge, which is the lowest that it found before any correction, except that one with a spread carrier has to be 0.7 eV lower to count, and one with a carrier trapped elsewhere 0.5 eV. Charges that weren't tried can be lower, as the film itself can trap further carriers. A bond is any contact within 0.45 Å of the covalent radii's sum that no third atom bridges at over 80°. But two cations, or two anions, that have two N or O neighbours in common count as bonded only if they share a filled orbital near the gap. Formation energies have the Fermi level at the method's own valence edge, and exchange atoms with fcc Ni. They leave out what the glass itself gained, where undoing the defect shows a gain. If the Ni held all the change, its formal valence would be the charge. An atom's spin or share is that in its Voronoi cell. Where a state lists contacts between the film's cations, two that have an N or O neighbour in common appear only if they share a filled orbital near the gap. A real bond can be missing from that list.", "charges_tried": ["+4", "+3", "+2", "+1", "0"], "site": "5 of 6", "place_angstrom": [7.82, 7.08, 2.79], "the_host_cells_atoms_by_number_of_bonds_in_r2scan": {"O": {"2": 46, "3": 28, "4": 1}, "Ta": {"5": 4, "6": 22, "7": 4}}, "structure_before_relaxing_made_from_the_r2scan_host": {"lattice_angstrom": [[11.188, -0.169, 0.145], [-0.169, 11.082, -0.002], [0.145, -0.003, 11.201]], "positions_angstrom": {"O1": [6.1, 0.51, 3.44], "O2": [3.11, 2.19, 7.35], "O3": [4.38, 4.87, 0.02], "O4": [6.13, 5.09, 5.58], "O5": [0.82, 10.47, 2.0], "O6": [4.6, 9.61, 4.82], "O7": [9.09, 10.78, 1.97], "O8": [0.57, 0.98, 8.39], "O9": [0.73, 4.13, 7.54], "O10": [9.71, 7.68, 3.4], "O11": [3.5, 2.63, 1.59], "O12": [9.59, 8.35, 9.29], "O13": [4.01, 9.97, 1.25], "O14": [8.76, 10.92, 9.41], "O15": [4.6, 9.09, 10.07], "O16": [3.33, 5.51, 2.93], "O17": [3.1, 0.1, 9.02], "O18": [5.71, 1.5, 1.23], "O19": [4.59, 2.23, 10.13], "O20": [6.05, 4.83, 8.09], "O21": [6.39, 0.8, 9.21], "O22": [9.71, 0.14, 6.88], "O23": [9.81, 6.3, 5.38], "O24": [10.11, 3.0, 6.06], "O25": [3.86, 6.84, 5.2], "O26": [0.37, 4.98, 4.87], "O27": [10.15, 3.55, 3.37], "O28": [6.95, 10.17, 12.5], "O29": [2.79, 3.98, 9.33], "O30": [-0.03, 6.55, 7.56], "O31": [8.14, 2.35, 8.05], "O32": [9.14, 8.61, 0.85], "O33": [0.93, 9.66, 8.52], "O34": [7.57, 3.11, 5.21], "O35": [7.09, 9.66, 7.77], "O36": [0.01, 6.6, 10.35], "O37": [0.49, 1.55, 3.14], "O38": [0.89, 6.17, 2.88], "O39": [8.79, 1.08, 3.94], "O40": [1.52, 7.44, 5.15], "O41": [5.89, 5.18, 2.36], "O42": [2.36, 9.25, 3.44], "O43": [8.45, 7.59, 7.0], "O44": [1.82, 1.86, 10.88], "O45": [2.09, 7.64, 9.39], "O46": [1.74, 10.23, 5.74], "O47": [2.69, 7.3, 1.06], "O48": [7.92, 6.28, 9.79], "O49": [4.79, 10.83, 7.16], "O50": [7.19, 0.45, 6.14], "O51": [6.9, 3.79, 10.48], "O52": [0.43, 8.21, 1.3], "O53": [1.65, 4.66, 0.56], "O54": [2.71, 4.32, 5.5], "O55": [5.72, 6.98, 11.16], "O56": [10.16, 5.57, 1.59], "O57": [7.99, 1.14, 0.3], "O58": [3.09, 0.8, 3.71], "O59": [7.5, 2.82, 2.52], "O60": [0.53, 1.07, 5.44], "O61": [8.24, 5.35, 3.58], "O62": [7.25, 9.03, 10.39], "O63": [5.06, 3.07, 3.88], "O64": [3.33, 8.65, 7.23], "O65": [7.87, 9.23, 5.02], "O66": [10.68, -0.37, -0.19], "O67": [5.18, 7.85, 2.11], "O68": [5.91, 7.12, 8.54], "O69": [3.61, 5.64, 7.52], "O70": [5.64, 2.48, 7.24], "O71": [10.62, 9.77, 4.23], "O72": [2.04, 9.85, 10.88], "O73": [10.64, 8.9, 6.71], "O74": [8.71, 4.79, 7.34], "O75": [5.92, 7.94, 6.22], "Ta76": [8.67, 10.23, 11.2], "Ta77": [4.54, 1.67, 2.87], "Ta78": [6.48, 2.0, 10.72], "Ta79": [6.83, 4.14, 3.71], "Ta80": [2.9, 3.38, -0.1], "Ta81": [3.0, 8.69, 5.35], "Ta82": [2.57, 3.99, 7.44], "Ta83": [1.21, 0.3, 10.06], "Ta84": [7.77, 7.99, 8.67], "Ta85": [10.18, 5.46, 3.55], "Ta86": [0.65, 6.26, 0.85], "Ta87": [8.11, 0.46, 7.83], "Ta88": [3.06, 9.19, 9.05], "Ta89": [5.53, 8.94, 0.55], "Ta90": [11.35, 10.69, 7.07], "Ta91": [5.21, 6.3, 6.72], "Ta92": [6.24, 5.57, 9.9], "Ta93": [4.51, 6.12, 1.58], "Ta94": [7.18, 3.6, 6.96], "Ta95": [10.26, 9.18, 2.29], "Ta96": [4.57, 1.22, 8.19], "Ta97": [10.3, 2.02, 4.45], "Ta98": [7.61, 0.88, 2.38], "Ta99": [10.47, 4.8, 6.7], "Ta100": [0.14, 7.77, 8.89], "Ta101": [9.44, 8.26, 5.37], "Ta102": [1.36, 0.01, 3.9], "Ta103": [2.2, 5.79, 4.43], "Ta104": [6.16, 9.85, 5.91], "Ta105": [2.3, 9.15, 1.49], "Ni106": [7.82, 7.08, 2.79]}}, "gap_in_hse06_ev": 4.89, "gap_in_r2scan_ev": 3.77, "levels": [{"charges": "+4/+3", "above_valence_edge_in_hse06_ev": 1.6, "below_conduction_edge_in_hse06_ev": 3.29, "above_valence_edge_in_r2scan_ev": 0.25, "notes_on_hse06": ["Here a carrier lies mainly on the film's atoms beyond the defect's first neighbours at charge +4, in a trap that the film has anyway or that the defect made."]}, {"charges": "+3/+2", "above_valence_edge_in_hse06_ev": 0.85, "below_conduction_edge_in_hse06_ev": 4.04, "above_valence_edge_in_r2scan_ev": 0.54}, {"charges": "+2/+1", "above_valence_edge_in_hse06_ev": 3.98, "below_conduction_edge_in_hse06_ev": 0.91, "above_valence_edge_in_r2scan_ev": 3.1}, {"charges": "+1/0", "above_valence_edge_in_hse06_ev": 4.79, "below_conduction_edge_in_hse06_ev": 0.1, "above_valence_edge_in_r2scan_ev": 3.41}, {"charges": "+4/+2", "above_valence_edge_in_hse06_ev": 1.22, "below_conduction_edge_in_hse06_ev": 3.66, "above_valence_edge_in_r2scan_ev": 0.39, "notes_on_hse06": ["Here a carrier lies mainly on the film's atoms beyond the defect's first neighbours at charge +4, in a trap that the film has anyway or that the defect made."]}], "vertical_levels": [{"from_charge": "+3", "to_charge": "+2", "above_valence_edge_in_hse06_ev": 1.96, "below_conduction_edge_in_hse06_ev": 2.93}, {"from_charge": "+1", "to_charge": "+2", "above_valence_edge_in_hse06_ev": 2.81, "below_conduction_edge_in_hse06_ev": 2.07}, {"from_charge": "0", "to_charge": "+1", "above_valence_edge_in_hse06_ev": 2.74, "below_conduction_edge_in_hse06_ev": 2.15}], "u_by_charge_in_hse06_ev": {"+2": 3.13, "+1": 0.81}, "states_in_hse06": [{"charge": "+4", "unpaired_electrons": 2, "carriers": "some trapped elsewhere in the film", "lowest_of_the_charges_tried_at_fermi_levels": "below 1.22 eV", "formation_energy_in_r2scan_ev": -5.54, "correction_included_in_hse06_ev": 1.71, "bonds_of_the_added_Ni": "O at 1.93, O at 1.98, O at 1.99, O at 2.00 Å", "new_bonds_between_anions": ["O49–O50 at 1.45 Å"], "atoms_with_most_spin": [{"atom": "Ni106", "spin": 1.8}], "trapped_pairs": [{"what": "two holes, in a new bond", "mainly_on": [{"atom": "O49", "from_the_added_atom_angstrom": 7.6, "bonds": "O at 1.45, Ta at 2.12, Ta at 2.15 Å"}, {"atom": "O50", "from_the_added_atom_angstrom": 7.6, "bonds": "O at 1.45, Ta at 2.08, Ta at 2.17 Å"}]}], "other_minima": [{"uncorrected_energy_over_this_in_hse06_ev": 1.07, "unpaired_electrons": 4}, {"uncorrected_energy_over_this_in_hse06_ev": 1.09, "unpaired_electrons": 2}, {"uncorrected_energy_over_this_in_hse06_ev": 1.83, "unpaired_electrons": 2, "carriers": "on or beside the defect"}], "unpaired_electrons_tried_in_either_method": [0, 2, 4], "starts": {"HSE06": 4, "r²SCAN": 28}, "largest_force_ev_per_angstrom": 0.017, "relaxed_positions_of_atoms_that_moved_over_0.15_angstrom": {"O6": [4.64, 9.48, 4.76], "O17": [3.25, 0.01, 8.84], "O22": [9.6, 0.01, 6.84], "O36": [-0.13, 6.72, 10.44], "O48": [7.92, 6.33, 9.96], "O49": [5.18, 11.14, 6.86], "O50": [6.63, 0.49, 6.34], "O56": [10.16, 5.75, 1.58], "Ta86": [0.83, 6.33, 0.87], "Ta96": [4.56, 1.39, 8.3], "Ta104": [6.21, 9.59, 5.76], "Ni106": [9.09, 6.61, 0.21]}}, {"charge": "+3", "unpaired_electrons": 3, "carriers": "on or beside the defect", "formation_energy_in_r2scan_ev": -5.29, "correction_included_in_hse06_ev": 1.14, "bonds_of_the_added_Ni": "O at 1.86, O at 1.86, O at 1.89, O at 1.98, O at 2.17 Å", "atoms_with_most_spin": [{"atom": "Ni106", "spin": 2.15}, {"atom": "O36", "spin": 0.22, "from_the_added_atom_angstrom": 1.9, "bonds": "Ni at 1.86, Ta at 2.03, Ta at 2.05 Å"}, {"atom": "O32", "spin": 0.2, "from_the_added_atom_angstrom": 1.9, "bonds": "Ni at 1.86, Ta at 2.06, Ta at 2.08 Å"}, {"atom": "O48", "spin": 0.13, "from_the_added_atom_angstrom": 1.9, "bonds": "Ni at 1.89, Ta at 1.92, Ta at 2.29 Å"}], "other_minima": [{"uncorrected_energy_over_this_in_hse06_ev": 0.36, "unpaired_electrons": 1}, {"uncorrected_energy_over_this_in_hse06_ev": 2.53, "unpaired_electrons": 3, "carriers": "some trapped elsewhere in the film"}], "unpaired_electrons_tried_in_either_method": [1, 3], "starts": {"HSE06": 3, "r²SCAN": 23}, "largest_force_ev_per_angstrom": 0.03, "relaxed_positions_of_atoms_that_moved_over_0.15_angstrom": {"O12": [9.53, 8.18, 9.47], "O36": [-0.1, 6.71, 10.35], "O38": [0.85, 6.05, 2.74], "O40": [1.52, 7.49, 4.99], "O45": [1.93, 7.65, 9.4], "O48": [7.95, 6.28, 10.11], "O56": [10.09, 5.86, 1.47], "O73": [10.73, 8.82, 6.86], "Ta86": [0.84, 6.33, 0.83], "Ta97": [10.33, 2.11, 4.32], "Ta100": [0.12, 7.87, 8.68], "Ni106": [9.24, 6.86, -0.01]}}, {"charge": "+2", "unpaired_electrons": 2, "carriers": "on or beside the defect", "lowest_of_the_charges_tried_at_fermi_levels": "above 1.22 eV and below 3.98 eV", "formation_energy_in_r2scan_ev": -4.75, "correction_included_in_hse06_ev": 0.67, "bonds_of_the_added_Ni": "O at 1.94, O at 1.98, O at 1.98, O at 1.99 Å", "atoms_with_most_spin": [{"atom": "Ni106", "spin": 1.79}], "unpaired_electrons_tried_in_either_method": [0, 2], "starts": {"HSE06": 1, "r²SCAN": 16}, "largest_force_ev_per_angstrom": 0.025, "relaxed_positions_of_atoms_that_moved_over_0.15_angstrom": {"O36": [-0.16, 6.69, 10.43], "O45": [1.97, 7.63, 9.5], "O48": [7.91, 6.31, 9.99], "O56": [10.17, 5.76, 1.57], "Ta86": [0.84, 6.33, 0.84], "Ni106": [9.08, 6.63, 0.22]}}, {"charge": "+1", "unpaired_electrons": 1, "carriers": "on or beside the defect", "lowest_of_the_charges_tried_at_fermi_levels": "above 3.98 eV and below 4.79 eV", "formation_energy_in_r2scan_ev": -1.64, "correction_included_in_hse06_ev": 0.26, "bonds_of_the_added_Ni": "O at 1.95, O at 1.98, O at 2.08 Å", "atoms_with_most_spin": [{"atom": "Ni106", "spin": 0.98}], "other_minima": [{"uncorrected_energy_over_this_in_hse06_ev": 0.39, "unpaired_electrons": 3, "carriers": "some trapped elsewhere in the film"}], "unpaired_electrons_tried_in_either_method": [1, 3], "starts": {"HSE06": 2, "r²SCAN": 16}, "largest_force_ev_per_angstrom": 0.047, "relaxed_positions_of_atoms_that_moved_over_0.15_angstrom": {"O48": [7.87, 6.31, 9.97], "O56": [10.16, 5.72, 1.58], "Ni106": [8.81, 6.53, 0.37]}}, {"charge": "0", "unpaired_electrons": 0, "carriers": "on or beside the defect", "lowest_of_the_charges_tried_at_fermi_levels": "above 4.79 eV", "formation_energy_in_r2scan_ev": 1.76, "bonds_of_the_added_Ni": "O at 1.83, O at 1.90, Ta at 2.57, Ta at 2.93 Å", "other_minima": [{"uncorrected_energy_over_this_in_hse06_ev": -0.24, "unpaired_electrons": 2, "carriers": "some trapped elsewhere in the film"}, {"uncorrected_energy_over_this_in_hse06_ev": 0.19, "unpaired_electrons": 0}], "unpaired_electrons_tried_in_either_method": [0, 2], "starts": {"HSE06": 3, "r²SCAN": 21}, "largest_force_ev_per_angstrom": 0.025, "relaxed_positions_of_atoms_that_moved_over_0.15_angstrom": {"O7": [9.23, 10.9, 1.83], "O28": [7.01, 9.98, 12.74], "O57": [7.88, 0.99, 0.31], "Ni106": [7.42, 9.41, 3.26]}}]}